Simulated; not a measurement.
{"formula": "AsCl5", "space_group": "Pmmn", "property": "Bader charges", "method": {"name": "r²SCAN+rVV10, with Bader's analysis of the density", "program": "our DFT code", "known_error": "In our tests on over 100 crystals, our DFT code's and VASP's mean charges of an element differed by 0.01 e in the median, and by about 0.3 e at most, in perchlorates, where our DFT code's match a calculation with all the electrons."}, "notes": ["Sites are numbered by element in the order of the structure's list, and are given only where an element's atoms differ by 0.05 e or more.", "A Bader charge is not an oxidation state: in a salt it's usually smaller, and in an alloy it also counts how the atoms share the space.", "Our own script averages the atoms' charges, and gives any maximum of the density on a bond between two like atoms of a non-metal or metalloid to those atoms.", "The remaining notes are on the crystal's structure and ground state.", "A real form can lie above another if it is made at high pressure or temperature. DFT can also misrank two forms, as r²SCAN puts rutile above anatase, and hcp Co above bcc."], "caution": "The crystal's structure or ground state is in some doubt; see the notes after the results.", "values": {"mean_charges_e": {"As": 1.9, "Cl": -0.38}, "charges_of_unlike_sites_e": {"Cl1": -0.34, "Cl2": -0.43, "Cl3": -0.35}, "mean_basin_volumes_Å3": {"As": 10.7, "Cl": 30.6}}, "structure": {"origin_choice": 2, "cell": {"a": 7.006, "b": 7.59, "c": 6.176}, "sites": [["As", "2a", 0.25, 0.25, 0.167], ["Cl", "2a", 0.25, 0.25, 0.8197], ["Cl", "4e", 0.25, 0.5452, 0.1657], ["Cl", "4f", 0.5122, 0.25, 0.3486]], "relaxed_in": "r²SCAN+rVV10", "starting_structure": "a measured one from the Crystallography Open Database"}, "ground_state": {"method": "r²SCAN+rVV10", "program": "our DFT code", "energy_above_hull_meV_per_atom": 20, "magnetic_order": "none"}, "notes_on_the_results": {"notes": ["The remaining notes are on the crystal's structure and ground state.", "Another structure of this formula, one built by analogy with a form of PCl₅, in space group P4/n, made of separate AsCl₄ and AsCl₆ groups, lies 6 meV per atom below the crystal.", "In our tests on crystals of molecules, so narrow a gap in r²SCAN+rVV10 was typically 25 to 40% narrower than HSE06's, which may itself be too narrow."]}, "run_times": {"this_property": ["Our DFT code, r²SCAN+rVV10 single point with Bader charges (12 atoms, 120 k-points): 21 s on 4 vCPUs (AMD EPYC)."]}}